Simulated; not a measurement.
{"formula": "SrAg2SnSe2S2", "space_group": "C2", "property": "Mössbauer parameters", "of": {"nucleus": "119Sn"}, "method": {"name": "r²SCAN+rVV10", "program": "dft", "known_error": "In our tests its isomer shifts missed 27 measured ones by 0.12 mm/s on average, and its splittings were typically a quarter off, and too large for tin(II)."}, "notes": ["The parameters are for atoms at rest. Velocities are for the γ ray of 23.87 keV. The splitting has the sign of eQVzz, for the excited level's tabulated quadrupole moment Q of −132 mb (Stone, IAEA, INDC(NDS)-0833, 2021).", "The isomer shift is against CaSnO₃ or SnO₂, from the density at the nucleus by a straight line that is fitted to the measured shifts of 27 sites. How well it ranks similar crystals hasn't been tested.", "Spin–orbit coupling is left out, which can move the gradients at and beside Sn. In our tests it moved some heavy elements' by next to nothing, and Bi's in Bi₂Se₃ by over half.", "The remaining notes are on the crystal's structure and ground state.", "r²SCAN+rVV10 puts Cu's and Ag's filled d levels too high, so such a compound's gap is typically 0.6 to 1.1 eV too narrow, and can close."], "structure": {"cell": {"a": 10.641, "b": 7.027, "c": 7.218, "beta": 132.26}, "sites": [["Ag", "4c", 0.1878, 0, 0.6705], ["Sr", "2a", 0, -0.0101, 0], ["Sn", "2b", 0, 0.5036, 0.5], ["Se", "4c", 0.1782, 0.2902, 0.8809], ["S", "4c", 0.1791, 0.6978, 0.485]], "relaxed_in": "r²SCAN+rVV10", "starting_structure": "a calculated one from the Open Quantum Materials Database"}, "values": {"sites": {"Sn": {"isomer_shift_mm_per_s": 1.48, "quadrupole_splitting_mm_per_s": -0.14, "Vzz_1e21_V_per_m2": 1.52, "asymmetry": 0.77, "Vzz_axis": "at 73° to its shortest bond (to S)"}}}, "ground_state": {"method": "r²SCAN+rVV10", "program": "dft", "energy_above_hull_meV_per_atom": 25, "magnetic_order": "none"}, "notes_on_the_results": {"notes": ["By Löwdin's projections, Sn's valence shell holds 1.20 s and 2.04 p electrons, of which the p orbital along the axis of Vzz holds 0.69 electrons, and the two across it 0.68 each on average. These counts move charge from anions to cations, so they compare only between sites with like neighbours, and to about 0.03 electron. In our tests an imbalance of under 0.2 electron followed the gradient poorly. In a few test crystals an s electron was worth about +3.6 mm/s of shift, and a p electron −0.4."]}, "run_times": {"this_property": ["r²SCAN+rVV10 single point with electric field gradients (8 atoms, 192 k-points): 32 s on 4 vCPUs (AMD EPYC).", "r²SCAN+rVV10 single point (8 atoms, 192 k-points): 40 s on 4 vCPUs (AMD EPYC).", "Together these used 4.8 vCPU-minutes."]}}